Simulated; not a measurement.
{"formula": "Ba3Pd4Ag2", "space_group": "C2/m", "property": "optical response and colour of a metal", "method": {"name": "r²SCAN", "program": "dft", "known_error": "In our tests on 21 metals, its reflectance near 633 nm missed the measured one by 4 percentage points in the median, but by 19 to 28 in copper, TiN and AuAl₂, and in an earlier test by 38 in VN."}, "notes": ["The spectrum is that of independent particles, without local fields or spin–orbit coupling. The free electrons' damping isn't calculated, but taken as 0.1 eV. The transitions between bands are smeared by 0.1 eV, and their lifetimes, which would smooth peaks and dips, are left out.", "A reflectance is a flat surface's at normal incidence, and the colour is that of its mirror reflection in daylight. They and ε are means over polarisations. The film is free-standing and has that mean ε, and the sunlight is AM1.5G. The sphere is far smaller than the wavelength, and a value for a range is a mean over photon energy.", "r²SCAN puts the filled d bands of Ag too high, so any transitions from them begin too low, in a true metal by some tenths of an eV.", "The lowest plasmon is taken as the first energy at which ε₁ rises through zero with an ε₂ under 2, or under 5 if that zero is sharp. The strongest peak of energy loss can lie far higher."], "structure": {"cell": {"a": 11.068, "b": 4.727, "c": 9.028, "beta": 99.43}, "sites": [["Ba", "2a", 0, 0, 0], ["Ba", "4i", 0.3764, 0, 0.6215], ["Pd", "4i", 0.0848, 0, 0.6345], ["Pd", "4i", 0.251, 0, 0.9137], ["Ag", "4i", 0.3214, 0, 0.2225]], "relaxed_in": "r²SCAN", "starting_structure": "a calculated one from the Alexandria database"}, "values": {"unscreened_plasma_energy_of_free_electrons_eV": 3.0, "least_unscreened_plasma_energy_over_polarisations_eV": 2.4, "polarisation_of_plasmon_and_onset": "in the direction in which the crystal conducts best", "lowest_plasmon_eV": 6.41, "interband_onset_eV": null, "reflectance_percent": {"450 nm": 43, "550 nm": 47, "633 nm": 47, "650 nm": 47}, "permittivity_at_633_nm": {"ε1": 0.94, "ε2": 12}, "interband_ε2": {"0.5 eV": 45, "0.75 eV": 23, "1 eV": 16, "1.25 eV": 14, "1.5 eV": 15, "2 eV": 12, "3 eV": 8.7, "5 eV": 5.0}, "colour_CIELAB": {"L*": 74, "a*": -1, "b*": 4, "C*": 4}, "sunlight_absorbed_by_an_opaque_piece_percent": 51, "daylight_through_a_10_nm_film_percent": 39, "width_of_hyperbolic_range_eV": 0.0, "absorption_of_a_small_sphere_in_water_um2_per_um3": {"400 to 700 nm": 21, "700 to 1350 nm": 7.4}, "mean_interband_ε2_from_800_to_2500_nm": 20}, "ground_state": {"method": "r²SCAN", "program": "dft", "energy_above_hull_meV_per_atom": 52, "magnetic_order": "none"}, "notes_on_the_results": {"notes": ["The free electrons' plasma energy is 3.00 eV (3.6 along b, 2.9 perpendicular to the ab plane and 2.4 along a). The plasmon is given for light polarised in the direction in which the crystal conducts best. That polarisation's ε₁ first rises through zero at 1.27 eV, but with an ε₂ of 15 that is too damped to count as a plasmon. The lowest zero that is sharp, or has little loss, is the plasmon at 6.41 eV.", "For light polarised in the direction in which the crystal conducts best, the ε₂ of the transitions between bands is already over 1 at 0.3 eV, the lowest energy that is looked at, so no onset is given. A clear window, in which it stays under 1 just above the plasmon, is looked for only where the plasmon lies under 5 eV.", "At 633 nm, by axis, ε is −4.6 + 15i at 29° from c, −2.5 + 12i along b and 10 + 7.7i at 20° from a. Depending on the polarisation, the reflectance runs from 34 to 56%, a contrast of 22 points.", "The absorption of a small sphere of it in water has no strong, clear peak between 0.5 and 5 eV, but rises to 97 μm² per μm³ by 5 eV. The sphere's plasmon needs ε₁ near −3.5 and a small ε₂.", "From 0.85 eV to 4.50 eV, ε₁ is negative for one polarisation and positive for another, and that is the widest of several such stretches. But to count as hyperbolic it has to be larger in size than ε₂ in both, and no such range is 0.05 eV wide. Within that stretch it comes nearest at 1.10 eV, where ε is −7.7 + 14i along b and 3.8 + 6.9i at 18° from a."]}, "run_times": {"this_property": ["r²SCAN single point with independent-particle optics (9 atoms, 288 k-points, 144-point k-mesh for the optics, 171 bands, k·p interpolation between the k-points): 92 s on 16 vCPUs (Intel Xeon)."]}}